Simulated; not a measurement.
{"series": "Exchange of hydroxide, oxide or water for C₃H₆O₃, to give Hf(IV) with 1 × L-lactate, at a net charge of q", "what_changes": "the net charge q, by protons", "about": "These values are gathered from the members' own records, and the series may have further members that aren't given here. A pair of members is compared in the methods that have both. The methods disagree on it if two put it in opposite orders, each by more than any stated margin, and it's otherwise too close to tell if one is within that margin. Signs are counted likewise. A percentage is null where the mean size is within the margin. Agreement between methods doesn't show that they're right.", "quantities": [{"quantity": "log₁₀ K of exchange, with 12 outer waters", "methods_and_checks": ["Single points in def2-TZVPD and SMD water, with any CCSD(T) in a local approximation (DLPNO) and near its basis limit, on B3LYP-D4's structures and vibrations of the lowest forms that a learned potential proposed, at 25 °C. Any CCSD(T) has ωB97M-V's outer waters. All methods share their arrangements, which scatter by about 6 kJ/mol a solute, so small differences between members may be chance. We found too few measured constants of this sort to check it. As a rough guide, this is the check of our binding constants. Against 553 binding constants that were measured, or follow from measured constants, ωB97M-V's values with 12 outer waters were 2.5 powers of ten off on average (50% of their mean size), with a mean error of +1.8."], "members": [{"member": "q = +2", "note": "[Hf(OH)₂(H₂O)₆]²⁺ + C₃H₆O₃ ⇌ [Hf(C₃H₄O₃)(H₂O)₆]²⁺ + 2 H₂O.", "ωB97M-V": 9.5, "PBE0-D3(BJ)": 9.7, "r²SCAN-D4": 9.0}, {"member": "q = 0", "note": "[Hf(OH)₄(H₂O)₂] + C₃H₆O₃ ⇌ [Hf(C₃H₄O₃)(OH)₂(H₂O)₃] + H₂O.", "ωB97M-V": 9.7, "PBE0-D3(BJ)": 8.3, "r²SCAN-D4": 8.9, "CCSD(T)": 9.5}, {"member": "q = −2", "note": "[Hf(OH)₆]²⁻ + C₃H₆O₃ ⇌ [Hf(C₃H₄O₃)(OH)₄]²⁻ + 2 H₂O. Its record lists a doubt.", "ωB97M-V": 10.9, "PBE0-D3(BJ)": 11.7, "r²SCAN-D4": 10.0, "CCSD(T)": 11.5}], "agreement": {"margin": 0.5, "all methods": {"on_each_member's_sign": {"agree": 3, "disagree": 0}, "on_each_pair's_order": {"agree": 2, "disagree": 0, "too_close_to_tell": 1}}, "PBE0-D3(BJ) against ωB97M-V": {"on_each_member's_sign": {"agree": 3, "disagree": 0}, "on_each_pair's_order": {"agree": 2, "disagree": 0, "too_close_to_tell": 1}, "mean_difference": -0.133, "mean_absolute_difference_as_percent_of_the_mean_size": 8.0, "mean_absolute_difference_in_changes_between_members_as_percent_of_their_mean_size": 157.1}, "r²SCAN-D4 against ωB97M-V": {"on_each_member's_sign": {"agree": 3, "disagree": 0}, "on_each_pair's_order": {"agree": 2, "disagree": 0, "too_close_to_tell": 1}, "mean_difference": -0.733, "mean_absolute_difference_as_percent_of_the_mean_size": 7.3, "mean_absolute_difference_in_changes_between_members_as_percent_of_their_mean_size": 28.6}, "CCSD(T) against ωB97M-V": {"on_each_member's_sign": {"agree": 2, "disagree": 0}, "on_each_pair's_order": {"agree": 1, "disagree": 0}, "mean_difference": 0.2, "mean_absolute_difference_as_percent_of_the_mean_size": 3.9, "mean_absolute_difference_in_changes_between_members_as_percent_of_their_mean_size": 66.7}}}, {"quantity": "log₁₀ K of exchange, with no outer waters", "methods_and_checks": ["Single points in def2-TZVPD and SMD water, with any CCSD(T) in a local approximation (DLPNO) and near its basis limit, on B3LYP-D4's structures and vibrations of the lowest forms that a learned potential proposed, at 25 °C. Each species' form was chosen by ωB97M-V, allowing for outer waters, and so needn't be its lowest without them, or in another method. We found too few measured constants of this sort to check it. As a rough guide, this is the check of our binding constants. Against 553 binding constants that were measured, or follow from measured constants, ωB97M-V's values with no outer waters were 9.3 powers of ten off on average (185% of their mean size), with a mean error of +9.3."], "members": [{"member": "q = +2", "note": "[Hf(OH)₂(H₂O)₆]²⁺ + C₃H₆O₃ ⇌ [Hf(C₃H₄O₃)(H₂O)₆]²⁺ + 2 H₂O.", "ωB97M-V": 6.4, "PBE0-D3(BJ)": 6.7, "r²SCAN-D4": 5.8, "LC-ωPBE-D3(BJ)": 7.3}, {"member": "q = 0", "note": "[Hf(OH)₄(H₂O)₂] + C₃H₆O₃ ⇌ [Hf(C₃H₄O₃)(OH)₂(H₂O)₃] + H₂O.", "ωB97M-V": 5.4, "PBE0-D3(BJ)": 4.4, "r²SCAN-D4": 4.9, "LC-ωPBE-D3(BJ)": 4.9, "CCSD(T)": 5.2}, {"member": "q = −2", "note": "[Hf(OH)₆]²⁻ + C₃H₆O₃ ⇌ [Hf(C₃H₄O₃)(OH)₄]²⁻ + 2 H₂O. Its record lists a doubt.", "ωB97M-V": 14.3, "PBE0-D3(BJ)": 14.9, "r²SCAN-D4": 14.5, "LC-ωPBE-D3(BJ)": 14.9, "CCSD(T)": 14.9}], "agreement": {"margin": 0.5, "all methods": {"on_each_member's_sign": {"agree": 3, "disagree": 0}, "on_each_pair's_order": {"agree": 3, "disagree": 0}}, "PBE0-D3(BJ) against ωB97M-V": {"on_each_member's_sign": {"agree": 3, "disagree": 0}, "on_each_pair's_order": {"agree": 3, "disagree": 0}, "mean_difference": -0.0333, "mean_absolute_difference_as_percent_of_the_mean_size": 7.3, "mean_absolute_difference_in_changes_between_members_as_percent_of_their_mean_size": 18.0}, "r²SCAN-D4 against ωB97M-V": {"on_each_member's_sign": {"agree": 3, "disagree": 0}, "on_each_pair's_order": {"agree": 3, "disagree": 0}, "mean_difference": -0.3, "mean_absolute_difference_as_percent_of_the_mean_size": 5.0, "mean_absolute_difference_in_changes_between_members_as_percent_of_their_mean_size": 9.0}, "LC-ωPBE-D3(BJ) against ωB97M-V": {"on_each_member's_sign": {"agree": 3, "disagree": 0}, "on_each_pair's_order": {"agree": 3, "disagree": 0}, "mean_difference": 0.333, "mean_absolute_difference_as_percent_of_the_mean_size": 7.7, "mean_absolute_difference_in_changes_between_members_as_percent_of_their_mean_size": 15.7}, "CCSD(T) against ωB97M-V": {"on_each_member's_sign": {"agree": 2, "disagree": 0}, "on_each_pair's_order": {"agree": 1, "disagree": 0}, "mean_difference": 0.2, "mean_absolute_difference_as_percent_of_the_mean_size": 4.1, "mean_absolute_difference_in_changes_between_members_as_percent_of_their_mean_size": 9.0}}}, {"quantity": "the product's shortest bond from the centre to that ligand, in Å", "methods_and_checks": ["B3LYP-D4 in C-PCM water, with no outer waters. Each species' form was chosen by ωB97M-V, allowing for outer waters, and so needn't be its lowest without them, or in another method."], "members": [{"member": "q = +2", "note": "In [Hf(C₃H₄O₃)(H₂O)₆]²⁺.", "B3LYP-D4": 1.993}, {"member": "q = 0", "note": "In [Hf(C₃H₄O₃)(OH)₂(H₂O)₃].", "B3LYP-D4": 2.072}, {"member": "q = −2", "note": "In [Hf(C₃H₄O₃)(OH)₄]²⁻.", "B3LYP-D4": 2.079}]}]}